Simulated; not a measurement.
{"formula": "K2PdI2Br2", "space_group": "Pmm2", "property": "spin–orbit splittings at the band edges", "method": {"name": "r²SCAN with spin–orbit coupling", "program": "dft", "known_error": "In our tests on 11 semiconductors with no atom heavier than tellurium, r²SCAN's split-off energies were typically 5% under the measured ones (in Carrier and Wei, arXiv:cond-mat/0403409), while its gaps are usually too narrow, and its spin splittings have had only one test against measurement (Sakano et al., arXiv:1205.3005)."}, "notes": ["The bands, and so the gap, were made self-consistent with spin–orbit coupling, with no atom moved.", "Coordinates of k are in the reciprocal axes of the conventional cell."], "caution": "The crystal's structure or ground state is in some doubt; see the notes after the results.", "values": {"r²SCAN_gap_without_the_coupling_eV": 0.99, "r²SCAN_gap_with_the_coupling_eV": 0.92, "valence_top_at": "Γ", "conduction_bottom_at": "zone-boundary point k = (0, 0.5, 0.5)", "valence_spin_splitting_meV": 0, "valence_spin_splitting_coefficient_α_eV_Å": "under 0.05", "conduction_spin_splitting_meV": 0, "conduction_spin_splitting_coefficient_α_eV_Å": "under 0.05"}, "structure": {"cell": {"a": 4.352, "b": 7.659, "c": 7.651}, "sites": [["K", "1a", 0, 0, 0], ["K", "1b", 0, 0.5, 0.4362], ["Pd", "1c", 0.5, 0, 0.4678], ["I", "2h", 0.5, 0.2394, 0.7084], ["Br", "2h", 0.5, 0.2309, 0.237]], "relaxed_in": "r²SCAN+rVV10", "starting_structure": "a calculated one from the Open Quantum Materials Database"}, "ground_state": {"method": "r²SCAN+rVV10", "program": "dft", "energy_above_hull_meV_per_atom": 64, "magnetic_order": "none"}, "notes_on_the_results": {"notes": ["Without the coupling, neither edge is a threefold level that lies clear of the other bands, so no split-off energy is given.", "Spins at the valence edge: the band's two branches lie within 1 meV of each other. Near Γ they have no splitting that is linear in k, or one with a coefficient under 0.05 eV Å. The fit gives about 0.043, which is too small to be resolved here.", "Spins at the conduction edge: the band's two branches lie within 1 meV of each other. Near the zone-boundary point k = (0, 0.5, 0.5) they have no splitting that is linear in k, or one with a coefficient under 0.05 eV Å. The fit gives about 0.011, which is too small to be resolved here.", "The remaining notes are on the crystal's structure and ground state.", "In our tests on compounds of Rh, Ir, Pd, Pt or Au with oxygen or a halogen, so narrow a gap in r²SCAN+rVV10 was typically 45 to 65% narrower than HSE06's, which may itself be too wide."]}, "run_times": {"this_property": ["r²SCAN single point, 2 runs (7 atoms): 20 s (54 k-points) and 38 s (160 k-points) on 4 vCPUs (Intel Xeon).", "r²SCAN single point with band energies (7 atoms, 90 k-points, bands at 120 k-points): 7 s on 16 vCPUs (AMD EPYC).", "r²SCAN single point with band energies (7 atoms, 90 k-points, bands at 23 k-points): 21 s on 4 vCPUs (Intel Xeon).", "r²SCAN+SOC single point with band energies (7 atoms, 54 k-points, with a search for the band edges over many further k-points): 52 s on 16 vCPUs (Intel Xeon).", "Together these used 21 vCPU-minutes."]}}